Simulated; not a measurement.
{"formula": "BaLa2PdO5", "space_group": "P4/mbm", "property": "Seebeck coefficient against doping and temperature", "of": {"carriers": "electrons"}, "method": {"name": "Boltzmann equation at a constant relaxation time, on HSE06's bands with spin–orbit coupling, as our own script fitted them to its levels and r²SCAN's", "program": "The DFT code and BoltzTraP2 26.3.1"}, "notes": ["BoltzTraP2 interpolated the bands from 109 k-points that symmetry leaves distinct, and misses further points near the edges by about 2 meV.", "Each mass is that of one parabolic band with as many electrons and the same conductivity or Seebeck coefficient.", "The values without an axis are for grains of all orientations side by side.", "While one sign of carrier conducts, the coefficient depends on how the relaxation time changes with energy, and not on its length. The second set of values has scattering in proportion to the density of states, which in doped crystals missed measurements by more, nearly always falling short, and sometimes had the wrong sign.", "Doping only moves the Fermi level in the static crystal's bands, which is crude at 10²¹ per cm³. Phonon drag and polarons are left out, and whether the crystal can be so doped or so heated isn't calculated.", "The remaining notes are on the crystal's structure and ground state.", "In our tests on compounds of Rh, Ir, Pd, Pt or Au with oxygen or a halogen, the gap in r²SCAN was typically 30 to 50% narrower than HSE06's, which may itself be too wide."], "caution": "Some of these results are doubtful; see the notes after them.", "structure": {"cell": {"a": 6.886, "c": 5.939}, "sites": [["Ba", "2a", 0, 0, 0], ["La", "4h", 0.1747, 0.6747, 0.5], ["Pd", "2d", 0, 0.5, 0], ["O", "2b", 0, 0, 0.5], ["O", "8k", 0.3581, 0.8581, 0.2448]], "relaxed_in": "r²SCAN", "starting_structure": "a calculated one from the Open Quantum Materials Database"}, "values": {"net_doping_per_cm3": [1e+18, 1e+19, 1e+20, 1e+21], "seebeck_coefficient_microvolt_per_K": {"300 K": [-783, -585, -386, -187], "600 K": [-816, -618, -419, -218], "900 K": [-832, -633, -434, -233]}, "seebeck_coefficient_with_scattering_by_density_of_states_microvolt_per_K": {"300 K": [-769, -570, -372, -174], "600 K": [-840, -642, -444, -249], "900 K": [-902, -704, -506, -312]}, "seebeck_coefficient_by_axis_microvolt_per_K": {"a": {"300 K": [-776, -578, -380, -180], "600 K": [-813, -614, -416, -214], "900 K": [-828, -630, -431, -229]}, "c": {"300 K": [-805, -606, -408, -207], "600 K": [-826, -628, -429, -226], "900 K": [-841, -643, -444, -242]}}, "conductivity_over_relaxation_time_1e18_per_ohm_m_s": {"300 K": [0.0072, 0.072, 0.71, 6.7], "600 K": [0.0049, 0.049, 0.49, 4.6], "900 K": [0.0037, 0.036, 0.36, 3.4]}, "conductivity_over_relaxation_time_by_axis_1e18_per_ohm_m_s": {"a": {"300 K": [0.0083, 0.083, 0.82, 7.6], "600 K": [0.0054, 0.054, 0.54, 5.0], "900 K": [0.004, 0.04, 0.4, 3.7]}, "c": {"300 K": [0.005, 0.05, 0.5, 5.0], "600 K": [0.0039, 0.038, 0.38, 3.7], "900 K": [0.003, 0.03, 0.3, 2.9]}}, "fermi_level_above_the_conduction_band_bottom_eV": {"300 K": [-0.19, -0.13, -0.07, 0.0], "600 K": [-0.42, -0.3, -0.18, -0.05], "900 K": [-0.66, -0.48, -0.3, -0.11]}, "conductivity_mass_in_electron_masses": {"300 K": [3.9, 3.9, 3.9, 4.2], "600 K": [5.8, 5.8, 5.8, 6.2], "900 K": [7.7, 7.7, 7.8, 8.2]}, "seebeck_mass_in_electron_masses": {"300 K": [9.4, 9.4, 9.3, 8.6], "600 K": [6.1, 6.1, 6.0, 5.6], "900 K": [4.6, 4.6, 4.5, 4.2]}, "highest_power_factor_over_relaxation_time_1e10_W_per_m_K2_s": {"300 K": 23, "600 K": 22, "900 K": 19}, "doping_at_that_power_factor_per_cm3": {"300 K": 1e+21, "600 K": 1e+21, "900 K": 1e+21}, "seebeck_coefficient_at_that_power_factor_microvolt_per_K": {"300 K": -187, "600 K": -218, "900 K": -233}, "gap_of_these_bands_eV": 4.26}, "ground_state": {"method": "r²SCAN", "program": "dft", "energy_above_hull_meV_per_atom": 0, "magnetic_order": "none"}, "notes_on_the_results": {"notes": ["The bands are r²SCAN's, corrected by a fit to HSE06's own levels at 48 k-points. Near the edges the fit misses a point that is left out of it by about 9 meV, on average.", "The bands have a gap of 4.26 eV, against a gap of 2.77 eV in r²SCAN with spin–orbit coupling. HSE06 places f bands only roughly, so these results would be unreliable if the narrow f bands of La lay near a band edge, which this calculation doesn't tell.", "Within 0.3 eV of their bottom, the conduction bands have minima at a point near k = (0.27, 0.25, 0.47) (one valley), at R (2 valleys, 0.03 eV higher), at a point near k = (0.5, 0.5, 0.18) (2 valleys, 0.06 eV higher), at M (one valley, shared by 2 bands, 0.21 eV higher) and further off at other points. Here k is in the reciprocal axes of the conventional cell. Near the valence band's top the fit misses one of HSE06's own levels by 28 meV. Valleys with a barrier of under 15 meV between them count as one.", "The highest power factor is sought among the dopings of 10¹⁷ to 10²¹ per cm³ that give the coefficient the carriers' own sign, and leave the Fermi level within 0.5 eV of the gap. At 300, 600 and 900 K it is still rising at one of those limits."], "on_the_method": {"known_error": "In our only tests with gaps over 1 eV in r²SCAN, on three oxides and TiCoSb, whose gaps reach 2.2 eV, it fell short of all 14 measured coefficients, typically by a third."}}, "run_times": {"this_property": ["r²SCAN+SOC single point with band energies, 5 runs (18 atoms, 36 k-points): from 16 s (bands at 6 k-points) to 64 s (bands at 76 k-points) on 16 vCPUs (AMD EPYC), summing to 2.4 min.", "Gaussian-process model of a hybrid's correction to the bands, 4 runs: 1 to 2 s each on 4 vCPUs (AMD EPYC), summing to 7 s.", "HSE06+SOC single point with band energies, 6 runs (18 atoms, 3×3×3 k-mesh, light settings): from 88 s (bands at 6 k-points) to 2.1 min (bands at 9 k-points) on 32 vCPUs (AMD EPYC), summing to 10 min.", "BoltzTraP2, band interpolation and Boltzmann transport (18 atoms, 18 bands, 109 irreducible k-points): 5 s on 4 vCPUs (AMD EPYC).", "BoltzTraP2, band interpolation and search for valleys (18 atoms, 18 bands, 109 irreducible k-points): 2 s on 4 vCPUs (AMD EPYC).", "Together these used 6.2 vCPU-hours."]}}